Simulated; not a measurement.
{"formula": "Rb2Mn3Br8", "space_group": "R-3m", "property": "refractive index and optical absorption", "method": {"name": "r²SCAN+U+rVV10 by independent particles, moved to HSE06's gap, without excitons, local fields, phonons or spin–orbit coupling", "program": "dft", "known_error": "We have no test on magnets, and in our tests on 54 other crystals with direct gaps over 1.2 eV, it missed the refractive index measured below the gap by 3% on average."}, "notes": ["In a magnet one shift for all transitions is crude, and those within an ion's own shell, which colour many such crystals, are missing.", "The onsets share the error of HSE06's gap. We have no test on such salts of divalent manganese, and in our tests on ten ionic halides without moments, to which it gave 4 to 6 eV, HSE06 was 1.1 to 2.6 eV narrower than the measured band gap.", "The remaining notes are on the crystal's structure and ground state.", "In our tests on five chlorides and bromides, the gap in r²SCAN with a U was up to 1.5 eV too narrow.", "r²SCAN+U+rVV10 can choose the wrong magnetic order, or give one to a crystal that really has none."], "caution": "The crystal's structure or ground state is in some doubt; see the notes after the results.", "structure": {"cell": {"a": 7.922, "c": 23.536}, "sites": [["Rb", "6c", 0, 0, 0.3379], ["Mn", "9d", 0.5, 0, 0.5], ["Br", "6c", 0, 0, 0.1005], ["Br", "18h", 0.1604, 0.8396, 0.2291]], "relaxed_in": "r²SCAN+U+rVV10 (U = 1.7 eV on Mn)", "starting_structure": "a calculated one, made by putting other elements into a structure from the Materials Project or the Crystallography Open Database and relaxing it with the learned potential PET-OMat"}, "values": {"refractive_index_at_long_wavelengths": 1.78, "electronic_permittivity": 3.15, "refractive_index_at_589_nm": 1.81, "refractive_index_at_589_nm_by_polarisation": {"across c": 1.81, "along c": 1.8}, "birefringence_at_long_wavelengths": 0.01, "birefringence_at_589_nm": 0.012, "abbe_number": 32, "onset_of_direct_absorption_at_1_per_μm_eV": 5.01, "onset_above_band_gap_eV": 0.8, "onset_of_direct_absorption_at_10_per_μm_eV": 5.67, "direct_absorption_at_589_nm_per_μm": 0, "efficiency_of_an_ideal_solar_cell_0.5_μm_thick_by_direct_absorption_percent": 0.0}, "ground_state": {"method": "r²SCAN+U+rVV10", "program": "dft", "energy_above_hull_meV_per_atom": 46, "magnetic_order": "ferromagnetic", "kind_of_order_is_decided_in_this_method": false}, "notes_on_the_results": {"notes": ["Every transition is moved up by 0.71 eV, which makes the least direct gap 4.21 eV, as in HSE06. That is also its band gap.", "The transition across r²SCAN+U+rVV10's least direct gap, at Γ, is forbidden or nearly so: its Kane energy 2|p|²/m is under 0.01 eV. The first transition at that point whose mean Kane energy is 1 eV or more lies 0.73 eV higher.", "Direct absorption that is under 1 per μm, but can still matter in a thick piece, begins at the least direct gap of 4.21 eV.", "Some polarisation reaches 1 per μm at 4.96 eV, and at 5.35 eV all of them do, a spread of 0.39 eV. By axis, it is first reached at 4.96 eV across c and 5.35 eV along c.", "Up to 11 eV, the mean ε₂, smoothed by 0.1 eV, has peaks of 3.7 at 7.6 eV and 4.1 at 8.6 eV.", "The remaining notes are on the crystal's structure and ground state.", "The magnetic order is undecided, since the lowest states are too close to rank with confidence.", "The gap depends on the order: in r²SCAN+U+rVV10 and on the same k-points, another state, with opposed spins and no net moment, has a gap that is 0.17 eV wider."]}, "run_times": {"this_property": ["HSE06 single point with band energies (13 atoms, 16 k-points, bands at 2 k-points, spin-polarised): 37 s on 16 vCPUs (Intel Xeon).", "r²SCAN+U+rVV10 single point with independent-particle optics (13 atoms, 100 k-points, 156 bands, k·p interpolation between the k-points, spin-polarised): 47 s on 16 vCPUs (Intel Xeon).", "r²SCAN+U+rVV10 single point with independent-particle optics (13 atoms, 100 k-points, 1 k-point for the optics, 46 empty bands, spin-polarised): 33 s on 16 vCPUs (Intel Xeon).", "Together these used 31 vCPU-minutes."]}}